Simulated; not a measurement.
{"formula": "KVMo2O8", "space_group": "C2/c", "property": "refractive index and optical absorption", "method": {"name": "r²SCAN+U by independent particles, moved to HSE06's gap, without excitons, local fields, phonons or spin–orbit coupling", "program": "dft", "known_error": "We have no test on magnets, and in our tests on 54 other crystals with direct gaps over 1.2 eV, it missed the refractive index measured below the gap by 3% on average."}, "notes": ["In a magnet one shift for all transitions is crude, and those within an ion's own shell, which colour many such crystals, are missing.", "The onsets share the error of HSE06's gap. In our tests on seven magnetic oxides of Ti or V, HSE06's gap was 0.9 to 2.2 eV wider than the measured one.", "The remaining notes are on the crystal's structure and ground state.", "In our tests on oxides, the gap in r²SCAN with a U missed measured ones by 0.5 eV on average, and was about as often too wide as too narrow.", "r²SCAN+U can choose the wrong magnetic order, or give one to a crystal that really has none."], "caution": "Some of these results are doubtful; see the notes after them.", "values": {"refractive_index_at_long_wavelengths": 1.94, "electronic_permittivity": 3.75, "refractive_index_at_589_nm": 2.03, "refractive_index_at_589_nm_by_polarisation": {"nearly perpendicular to the bc plane": 1.96, "along b": 2.04, "at 7° from c": 2.07}, "birefringence_at_long_wavelengths": 0.047, "birefringence_at_589_nm": 0.108, "abbe_number": null, "onset_of_direct_absorption_at_1_per_μm_eV": 2.64, "onset_above_band_gap_eV": 0.07, "onset_of_direct_absorption_at_10_per_μm_eV": 2.82, "direct_absorption_at_589_nm_per_μm": 0, "efficiency_of_an_ideal_solar_cell_0.5_μm_thick_by_direct_absorption_percent": 7.1}, "structure": {"cell": {"a": 17.589, "b": 5.749, "c": 9.065, "beta": 119.74}, "sites": [["K", "4e", 0, 0.6714, 0.25], ["V", "4c", 0.25, 0.25, 0], ["Mo", "8f", 0.1488, 0.2231, 0.2654], ["O", "8f", 0.0442, 0.2803, 0.105], ["O", "8f", 0.1464, 0.06, 0.8502], ["O", "8f", 0.1784, 0.4483, 0.4198], ["O", "8f", 0.2205, 0.2197, 0.1809]], "relaxed_in": "r²SCAN+U (U = 1 eV on V and 2.7 eV on Mo)", "starting_structure": "a guess, made by putting other elements into another crystal's structure, and relaxing or resizing it with learned potentials"}, "ground_state": {"method": "r²SCAN+U", "program": "dft", "energy_above_hull_meV_per_atom": 3, "magnetic_order": "ferromagnetic", "kind_of_order_is_decided_in_this_method": false}, "notes_on_the_results": {"notes": ["Every transition is moved up by 1.27 eV, which makes the least direct gap 2.58 eV, as in HSE06. That is also its band gap.", "The transition across r²SCAN+U's least direct gap, at Γ, is forbidden or nearly so: its Kane energy 2|p|²/m is under 0.01 eV. The first transition at that point whose mean Kane energy is 1 eV or more lies 3.02 eV higher.", "Some polarisation reaches 1 per μm at 2.63 eV, but from 3.09 to 3.63 eV none does, and only at 3.80 eV do they all. The first polarisation lies along c and the last nearly perpendicular to the bc plane, 84° apart. In between, the strongest absorption falls back to 0.00 per μm, at 3.27 eV.", "Up to 10 eV, the mean ε₂, smoothed by 0.1 eV, has peaks of 1.5 at 2.9 eV, 1.9 at 4.3 eV, 1.2 at 5.4 eV and 6.1 at 6.5 eV.", "The mean index rises by 0.1403 from 656 to 486 nm, for an Abbe number of 7.3, which doesn't count, since the crystal absorbs at or near those wavelengths.", "Sunlight (AM1.5G) offers 5.3 mA/cm² above the band gap of 2.58 eV, of which a film 500 nm thick on a mirror, with no reflection at its front, absorbs 3.4. With only the radiative loss of a perfect absorber with that gap, a film's efficiency would be 7.1%.", "A weaker band lies below the main absorption, and the onset at 1 per μm may be either's.", "The remaining notes are on the crystal's structure and ground state.", "The magnetic order is undecided, since the lowest states are too close to rank with confidence."]}, "run_times": {"this_property": ["HSE06 single point with band energies (24 atoms, 30 k-points, bands at 4 k-points, spin-polarised): 3.0 min on 16 vCPUs (Intel Xeon).", "r²SCAN+U single point with independent-particle optics (24 atoms, 128 k-points, 211 bands, k·p interpolation between the k-points, spin-polarised): 2.5 min on 16 vCPUs (Intel Xeon).", "r²SCAN+U single point with independent-particle optics (24 atoms, 128 k-points, 1 k-point for the optics, 63 empty bands, spin-polarised): 2.1 min on 16 vCPUs (Intel Xeon).", "Together these used 2.0 vCPU-hours."]}}